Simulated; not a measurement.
{"formula": "K6OS2", "space_group": "P2_1/c", "property": "orbital make-up of the electronic states", "method": {"name": "r²SCAN+rVV10, with Löwdin's projections of the states", "program": "our DFT code", "known_error": "In our tests on 61 crystals, our DFT code and VASP agreed within 0.05 eV on a centre and 1 point on a share nine times in ten, but another choice of orbitals often changes a share by 10 to 60% of itself, and typically moves a centre by 0.1 eV, or by 0.3 for an early metal's d and 0.7 for a metal's p."}, "notes": ["Our DFT code projects the states on free atoms' orbitals, made orthogonal by Löwdin's method, and our own script averages over energy, so counts and shares are approximate.", "A shell's centre is the mean energy of the middle 80% of its filled states, over all its element's atoms, and its marks are the means around their 10% and 90% points. Its count includes its share of the bonds, so a formally empty shell has one too.", "What a shell has below the lowest energy that is counted, as in the 2s bands of N, O and F, is left out, so its count can be short.", "Energies are from the valence-band top, and states are counted down to −12 eV, or −17 for K 3p. A shell may have gaps between its marks, so its centre is a mean and needn't be a level. Weight in a distant band can pull a mark far out, and the centre too.", "The shares of the highest filled and the lowest empty state are means over any states that are degenerate with them. Those within 0.3 eV can differ, since a flatter band nearby can outweigh that state.", "The remaining notes are on the crystal's structure and ground state.", "The gap in r²SCAN+rVV10 is typically 20 to 30% too narrow, by our tests."], "caution": "Some of these results are doubtful; see the notes after them.", "values": {"filled_shells": {"K 3p": {"electrons_per_atom": 6.0, "centre_eV": -13.65, "lower_mark_eV": -14.0, "upper_mark_eV": -13.3}, "O 2p": {"electrons_per_atom": 5.4, "centre_eV": -0.14, "lower_mark_eV": -0.4, "upper_mark_eV": 0.0}, "S 3p": {"electrons_per_atom": 5.3, "centre_eV": -0.98, "lower_mark_eV": -1.3, "upper_mark_eV": -0.7}}, "shares_within_0.3_eV_of_the_valence_band_top_percent": {"O 2p": 85, "S 3p": 7, "the rest": 8}, "shares_within_0.3_eV_of_the_conduction_band_bottom_percent": {"S 3p": 4, "O 2p": 2, "the rest": 94}, "shares_of_the_highest_filled_state_percent": {"O 2p": 83, "S 3p": 10, "the rest": 7}, "shares_of_the_lowest_empty_state_percent": {"the rest": 100}}, "structure": {"cell": {"a": 6.328, "b": 8.52, "c": 11.252, "beta": 119.19}, "sites": [["K", "4e", 0.1657, 0.0355, 0.2493], ["K", "4e", 0.1823, 0.7175, 0.057], ["K", "4e", 0.3796, 0.1401, 0.0482], ["O", "2a", 0, 0, 0], ["S", "4e", 0.2913, 0.1049, 0.7286]], "relaxed_in": "r²SCAN+rVV10", "starting_structure": "a calculated one from the Alexandria database"}, "ground_state": {"method": "r²SCAN+rVV10", "program": "our DFT code", "energy_above_hull_meV_per_atom": 61, "magnetic_order": "none"}, "notes_on_the_results": {"notes": ["The highest energy at which K 3p holds most of the states is −12.91 eV, and the next band begins 2.15 eV above that.", "The rest of the states lies in shells that aren't named, such as most elements' outer s, or in no orbital, as between the atoms. At the conduction-band bottom it is so large that the named shells are a poor description. Most metals' empty p shells aren't projected on, so their neighbours' counts and shares take in part of that weight."]}, "run_times": {"this_property": ["Our DFT code, r²SCAN+rVV10 single point with density of states (18 atoms, 36 k-points, 378-point k-mesh for the density of states): 66 s on 16 vCPUs (Intel Xeon)."]}}